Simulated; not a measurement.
{"formula": "C3H18N3Na3O9S3", "space_group": "R-3", "property": "spin–orbit splittings at the band edges", "method": {"name": "r²SCAN with spin–orbit coupling", "program": "dft", "known_error": "In our tests on 11 semiconductors with no atom heavier than tellurium, r²SCAN's split-off energies were typically 5% under the measured ones (in Carrier and Wei, arXiv:cond-mat/0403409), while its gaps are usually too narrow, and its spin splittings have had only one test against measurement (Sakano et al., arXiv:1205.3005)."}, "notes": ["The bands, and so the gap, were made self-consistent with spin–orbit coupling, with no atom moved.", "The crystal has an inversion, which with time reversal keeps every level twofold, so no band's spins are split.", "Coordinates of k are in the reciprocal axes of the conventional cell.", "The remaining notes are on the crystal's structure and ground state.", "The gap in r²SCAN+rVV10 is typically 20 to 30% too narrow, by our tests."], "values": {"r²SCAN_gap_without_the_coupling_eV": 3.32, "r²SCAN_gap_with_the_coupling_eV": 3.32, "valence_top_at": "near k = (1, −0.08, 0.08)", "conduction_bottom_at": "zone-boundary point k = (0.5, 0, 0.5)", "valence_spin_splitting_meV": 0, "valence_spin_splitting_coefficient_α_eV_Å": 0, "conduction_spin_splitting_meV": 0, "conduction_spin_splitting_coefficient_α_eV_Å": 0}, "structure": {"cell": {"a": 17.378, "c": 9.458}, "sites": [["Na", "18f", 0.0316, 0.4244, 0.4302], ["C", "18f", 0.0385, 0.9501, 0.2619], ["O", "18f", 0.0124, 0.7087, 0.6883], ["O", "18f", 0.0816, 0.5394, 0.254], ["O", "18f", 0.0918, 0.5546, 0.5806], ["N", "18f", 0.0394, 0.9487, 0.737], ["H", "18f", 0.0318, 0.2747, 0.2866], ["H", "18f", 0.0385, 0.609, 0.3075], ["H", "18f", 0.0786, 0.8929, 0.8616], ["H", "18f", 0.0929, 0.9001, 0.6321], ["H", "18f", 0.0937, 0.5438, 0.1527], ["H", "18f", 0.1081, 0.557, 0.6796], ["S", "18f", 0.0874, 0.8849, 0.2542]], "relaxed_in": "r²SCAN+rVV10", "starting_structure": "a calculated one from the Materials Project"}, "ground_state": {"method": "r²SCAN+rVV10", "program": "dft", "energy_above_hull_meV_per_atom": 56, "magnetic_order": "none"}, "notes_on_the_results": {"notes": ["Without the coupling, neither edge is a threefold level that lies clear of the other bands, so no split-off energy is given."]}, "run_times": {"this_property": ["r²SCAN single point, 2 runs (78 atoms): 9 s (3×3×3 k-mesh) and 15 s (4×4×4 k-mesh) on 16 vCPUs (AMD EPYC).", "r²SCAN single point with band energies, 2 runs (78 atoms, 3×3×3 k-mesh): 22 s (bands at 26 k-points) and 31 s (bands at 51 k-points) on 16 vCPUs (AMD EPYC).", "r²SCAN+SOC single point with band energies (78 atoms, 3×3×3 k-mesh, with a search for the band edges over many further k-points): 31 s on 16 vCPUs (AMD EPYC).", "Together these used 29 vCPU-minutes."]}}